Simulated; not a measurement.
{"formula": "TiPt", "space_group": "Pmma", "property": "phonon spectrum", "method": {"name": "harmonic phonons by finite displacements in r²SCAN", "program": "Our DFT code for the forces and phonopy 4.13 for the interpolation, with our own scripts for the force constants and sums", "known_error": "In our tests of r²SCAN, 11 of 136 crystals with a measured structure had an imaginary mode, and in 7 crystals whose lowest mode was at 20i to 73i cm⁻¹, VASP's lay within 9 cm⁻¹ of it."}, "notes": ["Those differ slightly, which adds to the error of any difference between the runs, and can by itself fail a check.", "The force constants are from frozen waves at 12 distinct wavevectors, on a superlattice that is at least 9 Å across.", "The electrons are smeared by 0.15 eV, which weakens any anomaly that comes from the Fermi surface.", "The zone's boundary is listed only where a wave doubles the cell.", "The k-points can move a metal's low modes far: in our tests a denser mesh raised one by half in one metal, and made a large imaginary one real in another.", "The spectrum is that of this magnetic state, and weak moments that the real metal lacks could hide an instability.", "The dispersion's lines are in the reciprocal axes of the conventional cell, and run from Γ up to the wave that doubles the primitive cell. A point with * is interpolated, which is least sure for the lowest branches, and can make a real mode imaginary. On a superlattice under 10 Å across, a low mode with * can be off by half or more, as one was in our test of HfVGe.", "A negative frequency is an imaginary one.", "Wavevectors q are in the reciprocal axes of the conventional cell.", "The values leave out spin–orbit coupling.", "The remaining notes are on the crystal's structure and ground state.", "A real form can lie above another if it is made at high pressure or temperature. DFT can also misrank two forms, as r²SCAN puts rutile above anatase, and hcp Co above bcc."], "caution": "Some of these results are doubtful; see the notes after them.", "values": {"has_imaginary_modes": true, "most_imaginary_frequency_cm-1": -45, "most_imaginary_at": "q = (0, 0, 1/2)", "highest_frequency_cm-1": 292, "optical_frequencies_at_gamma_cm-1": [69, 88, 100, 121, 160, 172, 187, 232, 252], "frequencies_at_zone_boundary_cm-1": {"q = (0, 0, 1/2)": [-45, 60, 79, 80, 105, 110, 118, 166, 204, 237, 247, 248], "q = (1/2, 0, 0)": [68, 68, 81, 81, 108, 108, 135, 135, 190, 190, 260, 260], "q = (1/2, 1/2, 1/2)": [73, 73, 118, 118, 121, 121, 149, 149, 214, 214, 265, 265], "q = (1/2, 0, 1/2)": [75, 75, 80, 80, 119, 119, 144, 144, 191, 191, 291, 291], "q = (0, 1/2, 0)": [80, 95, 121, 128, 159, 166, 168, 172, 218, 224, 252, 285], "q = (1/2, 1/2, 0)": [88, 88, 106, 106, 112, 112, 185, 185, 222, 222, 276, 276], "q = (0, 1/2, 1/2)": [95, 101, 102, 110, 118, 172, 174, 186, 188, 219, 268, 274]}, "dispersion_cm-1": {"(ζ, 0, 0)": {"ζ = 0": [0, 0, 0, 69, 88, 100, 121, 160, 172, 187, 232, 252], "ζ = 1/8*": [20, 21, 45, 72, 92, 101, 118, 158, 174, 192, 231, 254], "ζ = 1/4*": [40, 40, 77, 79, 100, 108, 111, 154, 178, 201, 233, 260], "ζ = 3/8*": [56, 61, 75, 95, 103, 106, 121, 146, 183, 197, 247, 264], "ζ = 1/2": [68, 68, 81, 81, 108, 108, 135, 135, 190, 190, 260, 260]}, "(0, ζ, 0)": {"ζ = 0": [0, 0, 0, 69, 88, 100, 121, 160, 172, 187, 232, 252], "ζ = 1/12*": [-16, 25, 50, 84, 91, 112, 120, 160, 171, 186, 233, 251], "ζ = 1/8*": [-10, 36, 74, 93, 96, 119, 125, 162, 170, 186, 235, 250], "ζ = 1/4": [46, 66, 105, 120, 132, 134, 165, 180, 181, 182, 243, 244], "ζ = 3/8*": [71, 87, 116, 126, 159, 160, 163, 173, 208, 231, 231, 268], "ζ = 1/2": [80, 95, 121, 128, 159, 166, 168, 172, 218, 224, 252, 285]}, "(0, 0, ζ)": {"ζ = 0": [0, 0, 0, 69, 88, 100, 121, 160, 172, 187, 232, 252], "ζ = 1/8*": [-21, 21, 42, 71, 87, 101, 122, 161, 180, 189, 235, 251], "ζ = 1/4*": [-35, 40, 75, 75, 86, 105, 123, 163, 195, 201, 243, 250], "ζ = 3/8*": [-43, 54, 78, 82, 96, 109, 121, 165, 201, 225, 248, 248], "ζ = 1/2": [-45, 60, 79, 80, 105, 110, 118, 166, 204, 237, 247, 248]}}, "density_of_states": {"bin_width_cm-1": 20, "percent_of_modes": [0, 1, 2, 8, 12, 17, 9, 7, 10, 8, 6, 8, 7, 4, 1], "percent_imaginary": 0.2}, "mean_frequency_cm-1": null, "zero_point_energy_meV_per_atom": null, "vibrational_entropy_J_per_K_mol_atoms": null, "isochoric_heat_capacity_J_per_K_mol_atoms": null}, "structure": {"cell": {"a": 4.594, "b": 2.774, "c": 4.854}, "sites": [["Ti", "2e", 0.25, 0, 0.1992], ["Pt", "2f", 0.25, 0.5, 0.687]], "relaxed_in": "r²SCAN", "starting_structure": "a calculated one from the Materials Project"}, "ground_state": {"method": "r²SCAN", "program": "our DFT code", "energy_above_hull_meV_per_atom": 7, "magnetic_order": "antiferromagnetic", "kind_of_order_is_decided_in_this_method": false}, "notes_on_the_results": {"notes": ["The imaginary modes weren't calculated again with more k-points, although too few can make one where the bands are steep.", "There are imaginary modes at 1 of the 12 wavevectors that were calculated. The lowest calculated mode is 45i cm⁻¹ at q = (0, 0, 1/2). It has 52% of its kinetic energy on Pt and 48% on Ti, and moves the atoms mostly along b. Ti moves furthest. So in r²SCAN the crystal would distort at 0 K, but that functional can invent such a mode in a magnetic metal. In our test it gave a stable ferromagnet (hcp Co) a mode of about 250i cm⁻¹ in two codes, where PBEsol has a real one at 266 cm⁻¹.", "The sums over the modes don't count as values, since they need every mode to be real. With every imaginary mode, which is 0.2% of all, taken as a real one of the same size, the sums over the zone give a mean frequency of 152 cm⁻¹, a zero-point energy of 28.3 meV per atom, and at 298 K an entropy of 35.7 and a heat capacity of 23.7 J/(K·mol of atoms).", "The forces are those of its calculated antiferromagnetic order at 0 K.", "The remaining notes are on the crystal's structure and ground state.", "The crystal lies 7 meV per atom above another structure of this formula, one built by analogy in space group P2_1/m.", "The magnetic order is undecided, since the lowest states are too close to rank with confidence. DFT often gives a metal weak moments that the real one lacks, so this one's may not be real."]}, "run_times": {"this_property": ["Our DFT code, r²SCAN single point, 24 runs (spin-polarised): from 20 s (8 atoms, 1,152 k-points) to 4.1 min (32 atoms, 288 k-points) on 16 vCPUs (AMD EPYC), summing to 43 min.", "Our DFT code, r²SCAN single point, 6 runs (32 atoms, 288 k-points, spin-polarised): 33 to 82 min each on 16 vCPUs, summing to 5.1 h.", "phonopy, phonon spectrum and thermal properties from given force constants (4 atoms): 1 s on 4 vCPUs (AMD EPYC).", "phonopy, phonon density of states from given force constants (4 atoms): 2 s on 4 vCPUs (AMD EPYC).", "phonopy, phonon dispersion from given force constants (4 atoms): 2 s on 4 vCPUs (AMD EPYC).", "Together these used 93 vCPU-hours."]}}